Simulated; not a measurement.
{"formula": "YBiCu2O2S2", "space_group": "P4mm", "property": "spin–orbit splittings at the band edges", "method": {"name": "r²SCAN with spin–orbit coupling", "program": "dft", "known_error": "In our tests on 11 semiconductors with no atom heavier than tellurium, r²SCAN's split-off energies were typically 5% under the measured ones (in Carrier and Wei, arXiv:cond-mat/0403409), while its gaps are usually too narrow, and its spin splittings have had only one test against measurement (Sakano et al., arXiv:1205.3005)."}, "notes": ["The bands, and so the gap, were made self-consistent with spin–orbit coupling, with no atom moved.", "Coordinates of k are in the reciprocal axes of the conventional cell.", "The remaining notes are on the crystal's structure and ground state.", "r²SCAN binds monovalent Cu in oxides too weakly against divalent Cu and the metal, by about 0.1 eV for each Cu atom in our test against measurement. So it makes Cu₂O unstable against CuO and Cu, though the real one is stable.", "r²SCAN puts Cu's and Ag's filled d levels too high, so such a compound's gap is typically 0.6 to 1.1 eV too narrow, and can close.", "With spin–orbit coupling a gap in r²SCAN is usually too narrow, so it needn't be nearer the real one than the gap without."], "caution": "Some of these results are doubtful; see the notes after them.", "structure": {"cell": {"a": 3.826, "c": 8.506}, "sites": [["Y", "1a", 0, 0, 0], ["Bi", "1b", 0.5, 0.5, 0.285], ["Cu", "2c", 0.5, 0, 0.6555], ["O", "2c", 0.5, 0, 0.1411], ["S", "1a", 0, 0, 0.4923], ["S", "1b", 0.5, 0.5, 0.8301]], "relaxed_in": "r²SCAN", "starting_structure": "a calculated one from the Open Quantum Materials Database"}, "values": {"r²SCAN_gap_without_the_coupling_eV": 1.1, "r²SCAN_gap_with_the_coupling_eV": 0.84, "valence_top_at": "near k = (0.14, 0.14, 0)", "conduction_bottom_at": "near k = (0.01, 0, 0.5)", "valence_spin_splitting_meV": 7, "conduction_spin_splitting_meV": 9, "conduction_spin_splitting_coefficient_α_eV_Å": 0.35}, "ground_state": {"method": "r²SCAN", "program": "dft", "energy_above_hull_meV_per_atom": 25, "magnetic_order": "none"}, "notes_on_the_results": {"notes": ["r²SCAN's gap with the coupling, 0.84 eV, is well under HSE06's with spin–orbit coupling, 1.47, which can make the spin splittings many times too large.", "Without the coupling, neither edge is a threefold level that lies clear of the other bands, so no split-off energy is given.", "Spins at the valence edge: the band's two branches lie 7.0 meV apart. The edge is a valley away from the k-points at which time reversal makes them meet, so it has no linear coefficient.", "Spins at the conduction edge: the band's two branches lie 9.0 meV apart. The edge lies 0.013 Å⁻¹ from Z, where time reversal makes them meet, and 1.9 meV lower than the band there. Near Z they part by 2αk, with a linear coefficient α of 0.35 eV Å across [0 0 1] and next to nothing along it. The spins circle round the point at right angles to k, in Rashba's pattern. Their component along any one axis makes up at most 50% of their squared length, with each direction of k weighted by its splitting squared. Rashba's pattern makes up 100% of the spins' squared length, with the same weights."]}, "run_times": {"this_property": ["r²SCAN+SOC single point with band energies (8 atoms, 72 k-points, with a search for the band edges over many further k-points): 21 s on 16 vCPUs (AMD EPYC)."]}}